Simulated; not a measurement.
{"material": "amorphous SiO₂/largely crystalline HfO₂ with an oxide layer of 50% Ta and 50% Y, at 3.6×10¹⁴ cations/cm²", "family": "thinner and thicker dipole layers between amorphous silica and largely crystalline hafnia", "design": {"dopant": "Y", "codopant": "Ta", "share": 50, "cations": 4}, "added_cations_1e14_per_cm2": {"Ta": 1.81, "Y": 1.81}, "method": "Learned potentials made this structure. NEP89 quenched the two films, and PET-MAD relaxed them, and then, with every mass set to 25 u, melted the middle of the stack at 5000 K, held it at 3200 K for 4.5 ps, cooled it to 1400 K in 9 ps and then to 100 K, and relaxed it. r²SCAN at 500 eV (PAW, Γ point, dipole correction) then relaxed it for up to 12 steps, towards 0.12 eV/Å. Atoms tagged 0 stayed where the potentials put them, and those tagged 2 moved as one body. The undoped stacks' and crystalline oxides' values were calculated beforehand in the DFT code, with the same PAW files. A threshold shift is the vacuum step of a blank, which is the same stack with a layer of HfO₂, less this stack's. The blank's layer has as many cations as this one. What HSE06 adds to the blank is taken from a blank with eight. No cell was tested for whether bonds still join the silica to the hafnia.", "check_against_measurements": "At this dose the method failed its check. With La, Al and Y, mean shifts from the blank were 0.165 V off, where predicting no shift gives 0.166, though the three came out in the measured order. From the stack with no layer, which wasn't the check's zero, they were 0.05 V off. The measured values were interpolated or scaled from other doses, and the other elements and quantities are unchecked at this one. Measured with Ta alone, in other stacks: about +0.1 V from a cap of unknown dose (Sato et al., VLSI Symposium 2008). Measured with Y alone, in other stacks: −0.14 V for 0.1 nm of its oxide, and −0.22 V for 0.7 nm (Zheng et al., IEEE Transactions on Electron Devices, 2022).", "limits": "There is no silicon channel, gate metal or fixed charge, and the layer was put at the interface by hand. The potentials have no explicit long-range electrostatics. PET-MAD's energies favour large dipoles more than r²SCAN's do, so it probably exaggerates differences between layers. The slab's free faces can set its gap. The melt's height is fixed by an assumed volume for each oxide, which the added thickness mostly repeats.", "note": "This is one small glass. Its step scatters from glass to glass by 0.6 to 1.2 V, depending on the layer, so only the mean of many is a prediction. A state's shares are as the DFT code divides it among the atoms, and another division would give other shares.", "zero_of_the_shifts": "The blank only adds HfO₂ to HfO₂, which should shift nothing, yet its vacuum step lies 0.21 ± 0.05 V from that of the stack with no layer, for an unknown cause. So the zero of these shifts is unsure by about that much, and those from the blank were mostly more negative than the measured ones. This layer's mean shift is negative from the blank and positive from the stack with no layer, so the calculation doesn't show which way it moves a threshold.", "threshold_shift_of_all_cells_V": {"mean": -0.13, "standard_error": 0.082, "cells": 127, "mean_from_the_stack_with_no_layer": 0.084}, "r2SCAN": {"vacuum_step_hafnia_less_silica_eV": -0.796, "slab_gap_eV": 4.335, "highest_filled_state_shares": {"O": 0.95, "Si": 0.0, "Hf": 0.04, "Y": 0.0, "Ta": 0.0}, "lowest_empty_state_shares": {"O": 0.4, "Si": 0.01, "Hf": 0.14, "Y": 0.18, "Ta": 0.27}, "threshold_shift_V": -0.433, "largest_force_left_eV_per_angstrom": 0.097, "dopants": {"Ta": {"effective_coordination_number": 4.24, "oxygen_bond_angstrom": 1.918, "share_of_its_oxygens_on_Si": 0.2, "share_of_its_oxygens_on_Hf": 0.6}, "Y": {"effective_coordination_number": 4.63, "oxygen_bond_angstrom": 2.237, "share_of_its_oxygens_on_Si": 0.22, "share_of_its_oxygens_on_Hf": 0.56}}, "Si_O_Si_bridges": 44, "oxygens_on_one_Si": 8, "O_O_bonds": 0}, "structure_from_the_learned_potentials": {"cell_angstrom": [10.5, 10.5, 28.0], "elements": "O Si Si O O O Si O O O O Si O Si Si O Si Si O O O Si Si O O O O O O O O O Si O O O Si Si O O O Si O O O O Si O Si O Si O O O O Si O O Si Si O O Si Si O O Si O Si O O O Hf O O Hf O O Hf O O O Hf Hf Hf O O Hf O O Hf O O Hf O O O Hf O O O O O O Hf Hf O O O O O O O O O O O Hf Hf O O O O O O Hf Hf O O Hf O O Hf Hf Hf O O O O Hf O Hf Hf Hf O Y O Y Ta O O O O O O Ta", "tags": "110111100111101011111011101101111001010000000011000001100111110010010000122122112221122122111222111111122111211212221221112122122211222221111221111111111111", "positions_angstrom": [[1.42, 2.414, 9.554], [2.065, 8.246, 9.346], [0.545, 3.571, 8.824], [0.943, 2.277, 12.34], [10.457, 4.431, 10.057], [8.423, 4.482, 11.758], [4.818, 2.0, 11.512], [4.433, 6.752, 5.237], [5.133, 9.379, 5.733], [8.56, 9.403, 10.436], [4.858, 5.51, 9.458], [9.416, 5.405, 10.836], [6.089, 9.899, 10.415], [8.955, 9.348, 6.873], [3.316, 9.986, 11.278], [5.259, 4.156, 5.293], [0.6, 7.667, 12.054], [7.251, 9.305, 11.435], [1.768, 6.983, 13.082], [5.035, 1.801, 9.905], [5.91, 5.185, 12.154], [8.358, 6.497, 8.127], [3.045, 7.875, 13.616], [6.232, 2.631, 12.059], [3.529, 2.876, 11.958], [4.256, 7.725, 7.674], [8.786, 6.38, 9.686], [10.124, 6.398, 11.881], [6.817, 6.023, 8.051], [5.46, 10.287, 14.866], [0.076, 8.969, 12.771], [3.295, 9.242, 9.819], [6.028, 0.637, 9.345], [9.848, 2.943, 7.85], [9.446, 10.3, 8.087], [3.331, 8.819, 12.368], [4.066, 5.213, 5.671], [2.4, 2.711, 13.146], [5.896, 3.523, 7.703], [5.955, 1.586, 5.778], [10.474, 4.151, 5.56], [6.244, 3.152, 6.157], [1.408, 8.662, 7.91], [2.59, 8.597, 5.67], [10.284, 9.016, 5.948], [8.441, 7.936, 7.447], [6.858, 4.07, 11.536], [9.954, 1.023, 10.582], [6.064, 0.06, 6.391], [7.864, 3.404, 5.971], [1.165, 8.214, 6.377], [2.559, 4.74, 5.223], [1.379, 4.453, 7.726], [7.59, 1.126, 9.292], [2.745, 1.543, 14.201], [1.242, 4.994, 6.175], [0.971, 6.608, 6.206], [2.542, 6.691, 9.267], [0.982, 1.563, 10.85], [8.917, 0.218, 9.554], [4.403, 0.49, 11.95], [6.917, 3.997, 9.924], [9.262, 3.897, 6.635], [3.867, 6.323, 8.464], [1.933, 0.321, 11.153], [5.434, 0.229, 7.891], [4.122, 8.143, 6.076], [1.017, 8.162, 10.56], [6.134, 4.733, 8.764], [9.126, 5.378, 7.277], [7.634, 10.082, 6.234], [3.843, 5.244, 7.27], [3.678, 0.418, 15.665], [5.393, 7.822, 20.96], [5.392, 0.045, 20.767], [0.861, 2.619, 17.633], [8.892, 7.822, 20.959], [7.144, 5.336, 22.721], [10.297, 8.453, 16.495], [4.832, 1.685, 16.552], [8.895, 0.045, 20.767], [0.142, 2.895, 22.771], [8.892, 4.043, 22.348], [9.057, 5.667, 18.659], [5.23, 1.832, 18.426], [3.641, 5.336, 22.722], [8.89, 2.571, 20.959], [3.398, 7.697, 16.702], [3.642, 8.144, 22.773], [7.142, 2.894, 22.777], [8.856, 0.616, 18.374], [0.325, 1.349, 19.14], [2.347, 5.965, 16.607], [8.894, 9.292, 22.35], [0.143, 8.144, 22.773], [0.143, 0.087, 22.724], [6.821, 7.838, 11.881], [1.804, 5.42, 18.547], [7.115, 8.114, 14.861], [3.572, 6.509, 19.024], [5.459, 3.756, 18.278], [8.834, 7.364, 17.285], [8.065, 4.882, 17.049], [0.141, 5.337, 22.722], [1.893, 4.042, 22.348], [6.182, 6.697, 13.358], [1.678, 8.382, 17.51], [2.469, 3.634, 18.192], [7.142, 0.085, 22.724], [7.093, 1.38, 19.11], [3.509, 1.158, 19.161], [8.894, 5.296, 20.764], [9.462, 9.675, 15.143], [1.893, 0.045, 20.767], [5.393, 5.296, 20.765], [5.393, 2.571, 20.961], [10.486, 4.26, 18.571], [5.393, 4.043, 22.348], [7.142, 6.707, 21.248], [9.326, 2.05, 17.121], [7.677, 10.132, 12.783], [9.825, 4.598, 14.005], [1.893, 2.57, 20.959], [8.101, 1.404, 14.609], [3.642, 2.895, 22.774], [3.642, 1.456, 21.25], [5.356, 5.59, 18.691], [7.143, 8.144, 22.775], [1.892, 5.296, 20.765], [1.893, 9.292, 22.349], [0.214, 6.688, 19.133], [2.814, 8.747, 14.988], [0.142, 6.706, 21.247], [5.393, 9.292, 22.35], [0.141, 1.456, 21.248], [1.892, 7.822, 20.957], [3.642, 0.086, 22.725], [10.277, 9.708, 18.108], [0.228, 6.866, 15.343], [1.934, 10.238, 18.502], [0.455, 3.818, 16.028], [7.142, 1.456, 21.25], [3.642, 6.707, 21.247], [7.239, 6.645, 16.257], [5.34, 6.771, 16.963], [8.63, 3.437, 15.479], [1.874, 0.918, 16.885], [9.728, 0.274, 13.253], [7.317, 10.178, 15.102], [7.084, 5.463, 14.678], [3.774, 9.624, 17.357], [7.13, 6.381, 19.122], [4.312, 6.965, 14.022], [7.56, 10.262, 16.944], [2.186, 4.175, 13.776], [0.844, 5.164, 14.78]]}, "structure_after_r2SCAN": {"cell_angstrom": [10.5, 10.5, 28.0], "elements": "O Si Si O O O Si O O O O Si O Si Si O Si Si O O O Si Si O O O O O O O O O Si O O O Si Si O O O Si O O O O Si O Si O Si O O O O Si O O Si Si O O Si Si O O Si O Si O O O Hf O O Hf O O Hf O O O Hf Hf Hf O O Hf O O Hf O O Hf O O O Hf O O O O O O Hf Hf O O O O O O O O O O O Hf Hf O O O O O O Hf Hf O O Hf O O Hf Hf Hf O O O O Hf O Hf Hf Hf O Y O Y Ta O O O O O O Ta", "tags": "110111100111101011111011101101111001010000000011000001100111110010010000122122112221122122111222111111122111211212221221112122122211222221111221111111111111", "positions_angstrom": [[1.416, 2.413, 9.539], [2.028, 8.247, 9.366], [0.545, 3.571, 8.824], [0.831, 2.38, 12.277], [10.48, 4.455, 10.05], [8.438, 4.399, 11.705], [4.715, 2.052, 11.526], [4.433, 6.752, 5.237], [5.133, 9.379, 5.733], [8.486, 9.467, 10.412], [4.856, 5.504, 9.455], [9.404, 5.392, 10.827], [6.004, 9.963, 10.407], [8.955, 9.348, 6.873], [3.192, 10.037, 11.298], [5.259, 4.156, 5.293], [0.457, 7.736, 12.063], [7.17, 9.353, 11.391], [1.564, 7.072, 13.175], [4.948, 1.853, 9.908], [5.932, 5.192, 12.055], [8.358, 6.497, 8.127], [2.923, 7.891, 13.621], [6.168, 2.638, 12.036], [3.456, 2.949, 12.041], [4.256, 7.725, 7.674], [8.774, 6.373, 9.684], [10.037, 6.422, 11.885], [6.817, 6.023, 8.051], [5.158, 10.506, 14.853], [-0.117, 9.052, 12.717], [3.225, 9.27, 9.85], [5.96, 0.699, 9.347], [9.848, 2.943, 7.85], [9.446, 10.3, 8.087], [3.129, 8.908, 12.413], [4.066, 5.213, 5.671], [2.226, 2.832, 13.151], [5.896, 3.523, 7.703], [5.955, 1.586, 5.778], [10.474, 4.151, 5.56], [6.244, 3.152, 6.157], [1.408, 8.662, 7.91], [2.59, 8.597, 5.67], [10.284, 9.016, 5.948], [8.441, 7.936, 7.447], [6.86, 4.038, 11.494], [9.864, 1.109, 10.523], [6.064, 0.06, 6.391], [7.864, 3.404, 5.971], [1.165, 8.214, 6.377], [2.559, 4.74, 5.223], [1.379, 4.453, 7.726], [7.528, 1.17, 9.251], [2.482, 1.628, 14.199], [1.242, 4.994, 6.175], [0.971, 6.608, 6.206], [2.549, 6.706, 9.276], [0.891, 1.606, 10.834], [8.856, 0.267, 9.519], [4.29, 0.54, 11.942], [6.928, 3.963, 9.887], [9.262, 3.897, 6.635], [3.867, 6.323, 8.464], [1.807, 0.353, 11.154], [5.434, 0.229, 7.891], [4.122, 8.143, 6.076], [0.962, 8.149, 10.569], [6.134, 4.733, 8.764], [9.126, 5.378, 7.277], [7.634, 10.082, 6.234], [3.843, 5.244, 7.27], [3.353, 0.526, 15.692], [4.869, 8.06, 20.938], [4.868, 0.283, 20.745], [0.444, 2.81, 17.61], [8.369, 8.06, 20.937], [6.621, 5.574, 22.699], [9.849, 8.564, 16.558], [4.411, 1.846, 16.58], [8.371, 0.283, 20.745], [-0.382, 3.133, 22.749], [8.369, 4.281, 22.326], [8.549, 5.841, 18.645], [4.741, 2.014, 18.462], [3.118, 5.574, 22.7], [8.367, 2.809, 20.937], [2.986, 7.848, 16.886], [3.118, 8.382, 22.752], [6.618, 3.132, 22.755], [8.391, 0.835, 18.334], [-0.161, 1.567, 19.118], [1.907, 6.141, 16.615], [8.37, 9.53, 22.328], [-0.38, 8.382, 22.751], [-0.38, 0.325, 22.702], [6.779, 7.865, 11.782], [1.291, 5.617, 18.546], [6.772, 8.236, 14.794], [3.088, 6.762, 18.976], [4.996, 3.93, 18.286], [8.327, 7.507, 17.276], [7.596, 5.026, 17.044], [-0.382, 5.575, 22.7], [1.37, 4.28, 22.326], [6.056, 6.738, 13.223], [1.211, 8.592, 17.502], [2.012, 3.851, 18.238], [6.619, 0.323, 22.702], [6.62, 1.58, 19.082], [2.982, 1.387, 19.149], [8.371, 5.534, 20.742], [9.17, 9.774, 15.129], [1.37, 0.283, 20.745], [4.87, 5.534, 20.744], [4.87, 2.809, 20.939], [10.012, 4.467, 18.513], [4.87, 4.281, 22.326], [6.618, 6.945, 21.226], [8.906, 2.249, 17.079], [7.508, 10.187, 12.754], [9.531, 4.772, 13.986], [1.37, 2.808, 20.937], [7.84, 1.514, 14.552], [3.119, 3.133, 22.752], [3.119, 1.694, 21.228], [4.871, 5.76, 18.675], [6.62, 8.382, 22.754], [1.368, 5.534, 20.743], [1.369, 9.53, 22.327], [-0.307, 6.906, 19.099], [2.755, 8.716, 15.025], [-0.382, 6.944, 21.225], [4.87, 9.53, 22.328], [-0.382, 1.694, 21.227], [1.369, 8.06, 20.935], [3.119, 0.324, 22.703], [9.797, 9.904, 18.113], [-0.182, 7.001, 15.364], [1.428, 10.454, 18.499], [0.123, 3.985, 15.995], [6.618, 1.694, 21.228], [3.118, 6.945, 21.226], [6.792, 6.768, 16.208], [4.898, 6.887, 16.922], [8.277, 3.633, 15.429], [1.431, 1.099, 16.86], [9.533, 0.354, 13.296], [7.007, 10.313, 15.018], [6.851, 5.561, 14.641], [3.343, 9.808, 17.422], [6.62, 6.57, 19.113], [4.177, 6.917, 13.768], [7.209, 10.426, 16.866], [1.914, 4.272, 13.795], [0.544, 5.347, 14.759]]}, "run_times": ["melt and quench of 2 cells with the learned potential PET-MAD, 64 runs (156 atoms): 2,221 to 5,518 s each on 4 vCPUs (AMD EPYC, Intel Xeon).", "r²SCAN relaxation, 127 runs (156 atoms): 96 to 543 s each on 16 vCPUs (AMD EPYC, Intel Xeon).", "HSE06 single point, 4 runs (156 atoms): 345 to 803 s each on 16 vCPUs (AMD EPYC, Intel Xeon)."]}